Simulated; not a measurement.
{"material": "amorphous Al₀.₆Y₀.₄O₁.₂₉N₀.₁₄ on GaN", "family": "amorphous insulators on GaN and silicon carbide", "design": {"channel": "GaN", "host": "Al", "guest": "Y", "share": 0.4, "nitrogen": 0.1}, "what": "one periodic stack of amorphous Al₀.₆Y₀.₄O₁.₂₉N₀.₁₄ and GaN(0001), with two interfaces", "formula": "Al30Ga120Y20H18N128O72", "method": "Quenched from the melt with the learned potential PET-MAD, and partly relaxed in r²SCAN with the channel's inner planes held. The barriers use this stack's line-up, HSE06 edges for the channel, and dielectric-dependent PBE0 edges for the vibrating glass. The channel is two mirrored halves, whose backs are capped with hydrogen and face each other across a gap.", "check_against_measurements": {"summary": "Barriers for holes were compared with 18 photoemission values from three groups, mostly of simple oxides on GaN. A change of insulator within one group's values was 0.63 eV off, against 1.03 eV for predicting no change, but among the metal oxides alone it was hardly better than predicting no change. Barriers for electrons failed the same check (1.6 eV off, no better than no change), and oxynitrides, the interface's own dipole and the other properties are unchecked.", "properties": {"barrier for holes": {"bar": "missed, with an error in a change of 0.63 eV, where 0.5 was allowed and predicting no change gives 1.03", "least_change_taken_as_resolved": "0.65 eV"}}, "failed": {"barrier for electrons": "an error in a change of 1.63 eV, against a bar of 0.50 and 1.60 for predicting no change"}}, "known_limit": "Against 12 measured cases on GaN and SiC, ten of this method's conduction edges were within about 0.8 eV, as often high as low. MgO's was about 3 eV too low, and that of an oxide of Al and Ti 1.5 eV too high. So a change in the barrier for electrons between insulators was no better than predicting none.", "caveats": ["By our own rule, a cell is partly crystallised if its cations' strongest Bragg peak is over half a perfect crystal's. Glassy ones have 0.15 to 0.4 of it, and some lie between.", "The hybrid's gaps of these glasses can miss those of real films by about 2 eV either way. Silica's is 9.9 eV against a measured 8.9 (Afanas'ev and Stesmans, 2000), and MgO's barriers on GaN are 2.3 eV for holes and 0.1 for electrons, against a measured 1.2 and 2.8 (Supardan and colleagues, 2019)."], "against_photoemission": "This very pair wasn't compared. In the check's Al₂O₃ on GaN, the insulator's conduction edge over the channel's valence edge is 0.13 eV above the median of 3 series of measurements (whose values span 0.8 eV), and the barrier for holes is within 0.1 eV of the median of 2 series of measurements (whose values span 0.8 eV). In the check's Al₀.₆₄Ti₀.₃₆O₁.₆₈ on GaN, the insulator's conduction edge over the channel's valence edge is 1.55 eV above one group's measured value, and the barrier for holes is 0.66 eV above one group's measured value. Nitrogen moves the valence edge, and this design may miss by another amount.", "quench_ps": 13.8, "partly_crystallised": false, "strongest_bragg_peak_of_the_cations": 0.196, "barriers_ev": {"electrons": 1.735, "holes": 0.826}, "r2scan_gap_at_one_k_point_ev": 1.664, "largest_force_left_ev_angstrom": 0.095, "structure_from_learned_potential": {"lattice_angstrom": [[9.567, 5.524, 0.0], [-9.567, 5.524, 0.0], [0.0, 0.0, 46.765]], "sites_fractional": [["Ga", 0.9964, 0.5023, 0.6005], ["Ga", 0.1708, 0.842, 0.5963], ["Ga", 0.0013, 0.0068, 0.6029], ["Ga", 0.1634, 0.3367, 0.5979], ["Ga", 0.328, 0.6656, 0.5979], ["Ga", 0.3317, 0.1738, 0.5972], ["Ga", 0.4936, 0.5024, 0.6007], ["Ga", 0.6602, 0.8359, 0.601], ["Ga", 0.4989, 0.0093, 0.5981], ["Ga", 0.6647, 0.3382, 0.6009], ["Ga", 0.8271, 0.6694, 0.6014], ["Ga", 0.8314, 0.1692, 0.604], ["N", 0.162, 0.6687, 0.5855], ["N", 0.3346, 0.0089, 0.5838], ["N", 0.1617, 0.1677, 0.5854], ["N", 0.3309, 0.5013, 0.5849], ["N", 0.4957, 0.8381, 0.5862], ["N", 0.5001, 0.3384, 0.5859], ["N", 0.6632, 0.671, 0.587], ["N", 0.8325, 0.0033, 0.5886], ["N", 0.6697, 0.1736, 0.5873], ["N", 0.8309, 0.5053, 0.5867], ["N", 0.996, 0.8371, 0.588], ["N", 0.9939, 0.3344, 0.5869], ["Ga", 0.1656, 0.666, 0.544], ["Ga", 0.3341, 0.0014, 0.543], ["Ga", 0.1652, 0.1659, 0.5441], ["Ga", 0.3337, 0.4999, 0.5438], ["Ga", 0.4999, 0.8339, 0.5444], ["Ga", 0.5009, 0.3345, 0.5444], ["Ga", 0.6663, 0.6672, 0.545], ["Ga", 0.8337, 0.001, 0.5458], ["Ga", 0.6684, 0.1684, 0.545], ["Ga", 0.8331, 0.5009, 0.5449], ["Ga", 0.9981, 0.8339, 0.545], ["Ga", 0.9982, 0.3329, 0.5449], ["N", 0.0, 0.5, 0.5307], ["N", 0.1667, 0.8333, 0.5307], ["N", 0.0, 0.0, 0.5307], ["N", 0.1667, 0.3333, 0.5307], ["N", 0.3333, 0.6667, 0.5307], ["N", 0.3333, 0.1667, 0.5307], ["N", 0.5, 0.5, 0.5307], ["N", 0.6667, 0.8333, 0.5307], ["N", 0.5, 0.0, 0.5307], ["N", 0.6667, 0.3333, 0.5307], ["N", 0.8333, 0.6667, 0.5307], ["N", 0.8333, 0.1667, 0.5307], ["Ga", 0.0, 0.5, 0.4889], ["Ga", 0.1667, 0.8333, 0.4889], ["Ga", 0.0, 0.0, 0.4889], ["Ga", 0.1667, 0.3333, 0.4889], ["Ga", 0.3333, 0.6667, 0.4889], ["Ga", 0.3333, 0.1667, 0.4889], ["Ga", 0.5, 0.5, 0.4889], ["Ga", 0.6667, 0.8333, 0.4889], ["Ga", 0.5, 0.0, 0.4889], ["Ga", 0.6667, 0.3333, 0.4889], ["Ga", 0.8333, 0.6667, 0.4889], ["Ga", 0.8333, 0.1667, 0.4889], ["N", 0.1667, 0.6667, 0.4752], ["N", 0.3333, 1.0, 0.4752], ["N", 0.1667, 0.1667, 0.4752], ["N", 0.3333, 0.5, 0.4752], ["N", 0.5, 0.8333, 0.4752], ["N", 0.5, 0.3333, 0.4752], ["N", 0.6667, 0.6667, 0.4752], ["N", 0.8333, 1.0, 0.4752], ["N", 0.6667, 0.1667, 0.4752], ["N", 0.8333, 0.5, 0.4752], ["N", 0.0, 0.8333, 0.4752], ["N", 1.0, 0.3333, 0.4752], ["Ga", 0.1667, 0.6667, 0.4334], ["Ga", 0.3333, 1.0, 0.4334], ["Ga", 0.1667, 0.1667, 0.4334], ["Ga", 0.3333, 0.5, 0.4334], ["Ga", 0.5, 0.8333, 0.4334], ["Ga", 0.5, 0.3333, 0.4334], ["Ga", 0.6667, 0.6667, 0.4334], ["Ga", 0.8333, 1.0, 0.4334], ["Ga", 0.6667, 0.1667, 0.4334], ["Ga", 0.8333, 0.5, 0.4334], ["Ga", 0.0, 0.8333, 0.4334], ["Ga", 1.0, 0.3333, 0.4334], ["N", 0.0, 0.5, 0.4197], ["N", 0.1667, 0.8333, 0.4197], ["N", 0.0, 0.0, 0.4197], ["N", 0.1667, 0.3333, 0.4197], ["N", 0.3333, 0.6667, 0.4197], ["N", 0.3333, 0.1667, 0.4197], ["N", 0.5, 0.5, 0.4197], ["N", 0.6667, 0.8333, 0.4197], ["N", 0.5, 0.0, 0.4197], ["N", 0.6667, 0.3333, 0.4197], ["N", 0.8333, 0.6667, 0.4197], ["N", 0.8333, 0.1667, 0.4197], ["Ga", 0.0, 0.5, 0.3778], ["Ga", 0.1667, 0.8333, 0.3778], ["Ga", 0.0, 0.0, 0.3778], ["Ga", 0.1667, 0.3333, 0.3778], ["Ga", 0.3333, 0.6667, 0.3778], ["Ga", 0.3333, 0.1667, 0.3778], ["Ga", 0.5, 0.5, 0.3778], ["Ga", 0.6667, 0.8333, 0.3778], ["Ga", 0.5, 0.0, 0.3778], ["Ga", 0.6667, 0.3333, 0.3778], ["Ga", 0.8333, 0.6667, 0.3778], ["Ga", 0.8333, 0.1667, 0.3778], ["N", 0.1667, 0.6667, 0.3641], ["N", 0.3333, 1.0, 0.3641], ["N", 0.1667, 0.1667, 0.3641], ["N", 0.3333, 0.5, 0.3641], ["N", 0.5, 0.8333, 0.3641], ["N", 0.5, 0.3333, 0.3641], ["N", 0.6667, 0.6667, 0.3641], ["N", 0.8333, 1.0, 0.3641], ["N", 0.6667, 0.1667, 0.3641], ["N", 0.8333, 0.5, 0.3641], ["N", 0.0, 0.8333, 0.3641], ["N", 1.0, 0.3333, 0.3641], ["H", 0.3333, 1.0, 0.3423], ["H", 0.1667, 0.1667, 0.3423], ["H", 0.3333, 0.5, 0.3423], ["H", 0.5, 0.8333, 0.3423], ["H", 0.6667, 0.6667, 0.3423], ["H", 0.6667, 0.1667, 0.3423], ["H", 0.8333, 0.5, 0.3423], ["H", 0.0, 0.8333, 0.3423], ["H", 1.0, 0.3333, 0.3423], ["Ga", 0.0043, 0.4974, 0.0027], ["Ga", 0.1708, 0.8313, 0.0026], ["Ga", 0.0105, 0.9983, 0.0006], ["Ga", 0.1741, 0.3297, 0.9984], ["Ga", 0.3369, 0.6608, 0.0032], ["Ga", 0.343, 0.165, 0.9982], ["Ga", 0.5042, 0.5017, 0.9976], ["Ga", 0.6704, 0.835, 0.001], ["Ga", 0.5001, 0.9946, 0.9995], ["Ga", 0.674, 0.3284, 0.9985], ["Ga", 0.8367, 0.6668, 0.0015], ["Ga", 0.8411, 0.1661, 0.0009], ["N", 0.1694, 0.6645, 0.0156], ["N", 0.3357, 0.9987, 0.0142], ["N", 0.1749, 0.1654, 0.0133], ["N", 0.3381, 0.493, 0.0141], ["N", 0.5034, 0.8308, 0.0142], ["N", 0.5088, 0.3353, 0.0113], ["N", 0.6691, 0.6665, 0.0136], ["N", 0.8419, 0.9994, 0.0132], ["N", 0.6712, 0.1622, 0.0137], ["N", 0.8355, 0.4984, 0.0132], ["N", 0.0028, 0.8306, 0.0148], ["N", 0.0081, 0.3315, 0.0138], ["Ga", 0.1669, 0.6666, 0.0567], ["Ga", 0.334, 0.0007, 0.0557], ["Ga", 0.1684, 0.167, 0.0551], ["Ga", 0.3339, 0.4979, 0.0556], ["Ga", 0.5006, 0.8338, 0.0559], ["Ga", 0.5012, 0.3339, 0.0543], ["Ga", 0.666, 0.666, 0.0554], ["Ga", 0.8347, 0.0, 0.0555], ["Ga", 0.667, 0.1662, 0.0553], ["Ga", 0.8328, 0.4993, 0.0556], ["Ga", 0.0002, 0.8332, 0.0562], ["Ga", 0.0017, 0.3327, 0.0557], ["N", 0.0, 0.5, 0.0692], ["N", 0.1667, 0.8333, 0.0692], ["N", 0.0, 0.0, 0.0692], ["N", 0.1667, 0.3333, 0.0692], ["N", 0.3333, 0.6667, 0.0692], ["N", 0.3333, 0.1667, 0.0692], ["N", 0.5, 0.5, 0.0692], ["N", 0.6667, 0.8333, 0.0692], ["N", 0.5, 0.0, 0.0692], ["N", 0.6667, 0.3333, 0.0692], ["N", 0.8333, 0.6667, 0.0692], ["N", 0.8333, 0.1667, 0.0692], ["Ga", 0.0, 0.5, 0.1111], ["Ga", 0.1667, 0.8333, 0.1111], ["Ga", 0.0, 0.0, 0.1111], ["Ga", 0.1667, 0.3333, 0.1111], ["Ga", 0.3333, 0.6667, 0.1111], ["Ga", 0.3333, 0.1667, 0.1111], ["Ga", 0.5, 0.5, 0.1111], ["Ga", 0.6667, 0.8333, 0.1111], ["Ga", 0.5, 0.0, 0.1111], ["Ga", 0.6667, 0.3333, 0.1111], ["Ga", 0.8333, 0.6667, 0.1111], ["Ga", 0.8333, 0.1667, 0.1111], ["N", 0.1667, 0.6667, 0.1248], ["N", 0.3333, 1.0, 0.1248], ["N", 0.1667, 0.1667, 0.1248], ["N", 0.3333, 0.5, 0.1248], ["N", 0.5, 0.8333, 0.1248], ["N", 0.5, 0.3333, 0.1248], ["N", 0.6667, 0.6667, 0.1248], ["N", 0.8333, 1.0, 0.1248], ["N", 0.6667, 0.1667, 0.1248], ["N", 0.8333, 0.5, 0.1248], ["N", 0.0, 0.8333, 0.1248], ["N", 1.0, 0.3333, 0.1248], ["Ga", 0.1667, 0.6667, 0.1666], ["Ga", 0.3333, 1.0, 0.1666], ["Ga", 0.1667, 0.1667, 0.1666], ["Ga", 0.3333, 0.5, 0.1666], ["Ga", 0.5, 0.8333, 0.1666], ["Ga", 0.5, 0.3333, 0.1666], ["Ga", 0.6667, 0.6667, 0.1666], ["Ga", 0.8333, 1.0, 0.1666], ["Ga", 0.6667, 0.1667, 0.1666], ["Ga", 0.8333, 0.5, 0.1666], ["Ga", 0.0, 0.8333, 0.1666], ["Ga", 1.0, 0.3333, 0.1666], ["N", 0.0, 0.5, 0.1803], ["N", 0.1667, 0.8333, 0.1803], ["N", 0.0, 0.0, 0.1803], ["N", 0.1667, 0.3333, 0.1803], ["N", 0.3333, 0.6667, 0.1803], ["N", 0.3333, 0.1667, 0.1803], ["N", 0.5, 0.5, 0.1803], ["N", 0.6667, 0.8333, 0.1803], ["N", 0.5, 0.0, 0.1803], ["N", 0.6667, 0.3333, 0.1803], ["N", 0.8333, 0.6667, 0.1803], ["N", 0.8333, 0.1667, 0.1803], ["Ga", 0.0, 0.5, 0.2221], ["Ga", 0.1667, 0.8333, 0.2221], ["Ga", 0.0, 0.0, 0.2221], ["Ga", 0.1667, 0.3333, 0.2221], ["Ga", 0.3333, 0.6667, 0.2221], ["Ga", 0.3333, 0.1667, 0.2221], ["Ga", 0.5, 0.5, 0.2221], ["Ga", 0.6667, 0.8333, 0.2221], ["Ga", 0.5, 0.0, 0.2221], ["Ga", 0.6667, 0.3333, 0.2221], ["Ga", 0.8333, 0.6667, 0.2221], ["Ga", 0.8333, 0.1667, 0.2221], ["N", 0.1667, 0.6667, 0.2358], ["N", 0.3333, 1.0, 0.2358], ["N", 0.1667, 0.1667, 0.2358], ["N", 0.3333, 0.5, 0.2358], ["N", 0.5, 0.8333, 0.2358], ["N", 0.5, 0.3333, 0.2358], ["N", 0.6667, 0.6667, 0.2358], ["N", 0.8333, 1.0, 0.2358], ["N", 0.6667, 0.1667, 0.2358], ["N", 0.8333, 0.5, 0.2358], ["N", 0.0, 0.8333, 0.2358], ["N", 1.0, 0.3333, 0.2358], ["H", 0.3333, 1.0, 0.2576], ["H", 0.1667, 0.1667, 0.2576], ["H", 0.3333, 0.5, 0.2576], ["H", 0.5, 0.8333, 0.2576], ["H", 0.6667, 0.6667, 0.2576], ["H", 0.6667, 0.1667, 0.2576], ["H", 0.8333, 0.5, 0.2576], ["H", 0.0, 0.8333, 0.2576], ["H", 1.0, 0.3333, 0.2576], ["O", 0.2504, 0.2792, 0.8467], ["O", 0.6855, 0.0654, 0.9199], ["O", 0.3232, 0.0816, 0.7554], ["Al", 0.0422, 0.5585, 0.709], ["Y", 0.2921, 0.4904, 0.9293], ["Al", 0.3443, 0.225, 0.8244], ["Al", 0.6856, 0.0371, 0.8827], ["O", 0.6402, 0.8544, 0.8763], ["O", 0.3985, 0.5601, 0.7013], ["Y", 0.1704, 0.0376, 0.715], ["Y", 0.9553, 0.7083, 0.7661], ["Al", 0.2881, 0.4293, 0.8662], ["N", 0.2375, 0.2603, 0.6914], ["Al", 0.2413, 0.7148, 0.7608], ["O", 0.501, 0.4975, 0.6394], ["O", 0.7759, 0.3815, 0.8557], ["O", 0.6801, 0.5742, 0.8558], ["Al", 0.6481, 0.5016, 0.6525], ["Al", 0.9066, 0.2483, 0.7977], ["N", 0.3134, 0.0001, 0.6898], ["O", 0.3445, 0.8104, 0.848], ["O", 0.6046, 0.9248, 0.804], ["O", 0.7366, 0.2218, 0.8072], ["N", 0.1879, 0.0686, 0.8101], ["N", 0.0454, 0.3894, 0.8182], ["Al", 0.5879, 0.0675, 0.7957], ["O", 0.5215, 0.55, 0.9584], ["O", 0.8973, 0.8396, 0.8624], ["O", 0.1911, 0.3048, 0.9588], ["O", 0.7398, 0.7862, 0.7006], ["O", 0.0179, 0.0354, 0.6441], ["O", 0.8837, 0.3863, 0.9102], ["Al", 0.3536, 0.2581, 0.7624], ["O", 0.8139, 0.6563, 0.6428], ["Al", 0.265, 0.9801, 0.79], ["Al", 0.1831, 0.1961, 0.6541], ["O", 0.0555, 0.9918, 0.9612], ["O", 0.6998, 0.6651, 0.9092], ["Y", 0.2093, 0.4891, 0.669], ["Y", 0.8132, 0.9805, 0.6681], ["N", 0.5469, 0.0818, 0.8752], ["O", 0.6715, 0.3622, 0.6407], ["Al", 0.7807, 0.8343, 0.8894], ["Al", 0.4021, 0.9962, 0.8491], ["O", 0.4997, 0.2675, 0.8425], ["Al", 0.8667, 0.8935, 0.7301], ["N", 0.1809, 0.2461, 0.7633], ["O", 0.8384, 0.7017, 0.9614], ["O", 0.1859, 0.1366, 0.9083], ["Al", 0.6822, 0.6908, 0.9471], ["Y", 0.4523, 0.84, 0.6588], ["Al", 0.7828, 0.0121, 0.94], ["O", 0.607, 0.0936, 0.7592], ["O", 0.9936, 0.5063, 0.6401], ["O", 0.8665, 0.176, 0.9606], ["O", 0.1667, 0.3275, 0.6368], ["Y", 0.5298, 0.1431, 0.9326], ["N", 0.1732, 0.7932, 0.7867], ["O", 0.4783, 0.9882, 0.9617], ["O", 0.6416, 0.8507, 0.64], ["Y", 0.0389, 0.708, 0.6594], ["Y", 0.0511, 0.2625, 0.7268], ["O", 0.716, 0.7782, 0.8144], ["O", 0.2838, 0.614, 0.7837], ["Al", 0.7442, 0.2614, 0.7508], ["O", 0.2199, 0.6487, 0.9173], ["O", 0.8627, 0.6321, 0.81], ["O", 0.387, 0.8146, 0.7394], ["Y", 0.2443, 0.4179, 0.7993], ["O", 0.9035, 0.2734, 0.7594], ["Al", 0.8057, 0.7161, 0.8345], ["O", 0.9746, 0.8191, 0.7123], ["Y", 0.8241, 0.3363, 0.6693], ["Y", 0.1034, 0.0593, 0.8682], ["Al", 0.8653, 0.3326, 0.9455], ["O", 0.8916, 0.5633, 0.6933], ["O", 0.3198, 0.6524, 0.6368], ["O", 0.6839, 0.2824, 0.7159], ["O", 0.3113, 0.1647, 0.6372], ["O", 0.1814, 0.6713, 0.6858], ["O", 0.1321, 0.7853, 0.9634], ["Al", 0.1949, 0.1532, 0.9446], ["Y", 0.8591, 0.5511, 0.8912], ["O", 0.7032, 0.3089, 0.9594], ["Y", 0.688, 0.4051, 0.8129], ["O", 0.4283, 0.0385, 0.8107], ["O", 0.9085, 0.0796, 0.7963], ["O", 0.9448, 0.0523, 0.7107], ["O", 0.0044, 0.488, 0.9622], ["Al", 0.7493, 0.9143, 0.7905], ["O", 0.0146, 0.7593, 0.9123], ["O", 0.2513, 0.9827, 0.8654], ["O", 0.7262, 0.8644, 0.7544], ["O", 0.4658, 0.36, 0.7339], ["O", 0.0721, 0.6122, 0.7443], ["O", 0.2918, 0.6233, 0.9659], ["O", 0.1549, 0.3988, 0.8894], ["O", 0.4321, 0.3444, 0.7953], ["Al", 0.8022, 0.6617, 0.7029], ["O", 0.423, 0.4963, 0.8918], ["O", 0.607, 0.3724, 0.8987], ["O", 0.8222, 0.165, 0.6443], ["O", 0.3522, 0.1677, 0.9584], ["O", 0.6178, 0.4879, 0.6909], ["O", 0.7052, 0.3841, 0.7659], ["O", 0.7557, 0.6032, 0.7385], ["Al", 0.6502, 0.4203, 0.7312], ["Y", 0.1969, 0.7804, 0.8875], ["Y", 0.5414, 0.7546, 0.7247], ["Al", 0.3312, 0.0291, 0.652], ["Al", 0.5829, 0.5122, 0.8878], ["Y", 0.9608, 0.3432, 0.8661], ["O", 0.343, 0.5541, 0.8386], ["Al", 0.6087, 0.2664, 0.8695], ["Y", 0.5191, 0.763, 0.8375], ["O", 0.0433, 0.61, 0.8634], ["O", 0.8531, 0.1239, 0.8677], ["Y", 0.4759, 0.0264, 0.7206], ["O", 0.8648, 0.9483, 0.9173], ["O", 0.1984, 0.8733, 0.6352], ["O", 0.9921, 0.9314, 0.7609], ["O", 0.5899, 0.9327, 0.6963], ["Al", 0.007, 0.8226, 0.9461], ["Al", 0.0688, 0.0821, 0.7843], ["N", 0.0121, 0.3896, 0.6971], ["Al", 0.4176, 0.4097, 0.7], ["Al", 0.1594, 0.6481, 0.9514], ["O", 0.6918, 0.8498, 0.9607], ["O", 0.4791, 0.0247, 0.6376], ["Y", 0.1537, 0.6375, 0.8216]]}, "structure_after_r2scan": {"lattice_angstrom": [[9.567, 5.524, 0.0], [-9.567, 5.524, 0.0], [0.0, 0.0, 46.765]], "sites_fractional": [["Ga", 0.9953, 0.5009, 0.6004], ["Ga", 0.1702, 0.8411, 0.5967], ["Ga", 0.0, 0.0058, 0.6029], ["Ga", 0.1627, 0.3356, 0.598], ["Ga", 0.3271, 0.6644, 0.5981], ["Ga", 0.3306, 0.1726, 0.5973], ["Ga", 0.4929, 0.5012, 0.6007], ["Ga", 0.6592, 0.8349, 0.6012], ["Ga", 0.4979, 0.0081, 0.5984], ["Ga", 0.664, 0.3372, 0.6008], ["Ga", 0.826, 0.6678, 0.6014], ["Ga", 0.8305, 0.1681, 0.6039], ["N", 0.1613, 0.668, 0.5856], ["N", 0.3337, 0.0079, 0.584], ["N", 0.1609, 0.1667, 0.5854], ["N", 0.3302, 0.5003, 0.585], ["N", 0.4948, 0.8372, 0.5863], ["N", 0.4991, 0.337, 0.5859], ["N", 0.6624, 0.6703, 0.587], ["N", 0.8315, 0.0023, 0.5885], ["N", 0.6685, 0.1724, 0.5873], ["N", 0.83, 0.5042, 0.5865], ["N", 0.9954, 0.8361, 0.5881], ["N", 0.9934, 0.3333, 0.5869], ["Ga", 0.1656, 0.666, 0.5442], ["Ga", 0.3341, 0.0013, 0.5432], ["Ga", 0.1652, 0.1659, 0.5441], ["Ga", 0.3336, 0.4998, 0.5439], ["Ga", 0.4998, 0.8339, 0.5446], ["Ga", 0.5007, 0.3343, 0.5445], ["Ga", 0.6662, 0.6672, 0.5452], ["Ga", 0.8335, 0.0009, 0.5459], ["Ga", 0.6682, 0.1683, 0.5452], ["Ga", 0.833, 0.5008, 0.545], ["Ga", 0.998, 0.8337, 0.5452], ["Ga", 0.9981, 0.3328, 0.545], ["N", 0.0, 0.5, 0.5307], ["N", 0.1667, 0.8333, 0.5307], ["N", 0.0, 0.0, 0.5307], ["N", 0.1667, 0.3333, 0.5307], ["N", 0.3333, 0.6667, 0.5307], ["N", 0.3333, 0.1667, 0.5307], ["N", 0.5, 0.5, 0.5307], ["N", 0.6667, 0.8333, 0.5307], ["N", 0.5, 0.0, 0.5307], ["N", 0.6667, 0.3333, 0.5307], ["N", 0.8333, 0.6667, 0.5307], ["N", 0.8333, 0.1667, 0.5307], ["Ga", 0.0, 0.5, 0.4889], ["Ga", 0.1667, 0.8333, 0.4889], ["Ga", 0.0, 0.0, 0.4889], ["Ga", 0.1667, 0.3333, 0.4889], ["Ga", 0.3333, 0.6667, 0.4889], ["Ga", 0.3333, 0.1667, 0.4889], ["Ga", 0.5, 0.5, 0.4889], ["Ga", 0.6667, 0.8333, 0.4889], ["Ga", 0.5, 0.0, 0.4889], ["Ga", 0.6667, 0.3333, 0.4889], ["Ga", 0.8333, 0.6667, 0.4889], ["Ga", 0.8333, 0.1667, 0.4889], ["N", 0.1667, 0.6667, 0.4752], ["N", 0.3333, 1.0, 0.4752], ["N", 0.1667, 0.1667, 0.4752], ["N", 0.3333, 0.5, 0.4752], ["N", 0.5, 0.8333, 0.4752], ["N", 0.5, 0.3333, 0.4752], ["N", 0.6667, 0.6667, 0.4752], ["N", 0.8333, 1.0, 0.4752], ["N", 0.6667, 0.1667, 0.4752], ["N", 0.8333, 0.5, 0.4752], ["N", 0.0, 0.8333, 0.4752], ["N", 1.0, 0.3333, 0.4752], ["Ga", 0.1667, 0.6667, 0.4334], ["Ga", 0.3333, 1.0, 0.4334], ["Ga", 0.1667, 0.1667, 0.4334], ["Ga", 0.3333, 0.5, 0.4334], ["Ga", 0.5, 0.8333, 0.4334], ["Ga", 0.5, 0.3333, 0.4334], ["Ga", 0.6667, 0.6667, 0.4334], ["Ga", 0.8333, 1.0, 0.4334], ["Ga", 0.6667, 0.1667, 0.4334], ["Ga", 0.8333, 0.5, 0.4334], ["Ga", 0.0, 0.8333, 0.4334], ["Ga", 1.0, 0.3333, 0.4334], ["N", 0.0, 0.5, 0.4197], ["N", 0.1667, 0.8333, 0.4197], ["N", 0.0, 0.0, 0.4197], ["N", 0.1667, 0.3333, 0.4197], ["N", 0.3333, 0.6667, 0.4197], ["N", 0.3333, 0.1667, 0.4197], ["N", 0.5, 0.5, 0.4197], ["N", 0.6667, 0.8333, 0.4197], ["N", 0.5, 0.0, 0.4197], ["N", 0.6667, 0.3333, 0.4197], ["N", 0.8333, 0.6667, 0.4197], ["N", 0.8333, 0.1667, 0.4197], ["Ga", 0.0, 0.5, 0.3778], ["Ga", 0.1667, 0.8333, 0.3778], ["Ga", 0.0, 0.0, 0.3778], ["Ga", 0.1667, 0.3333, 0.3778], ["Ga", 0.3333, 0.6667, 0.3778], ["Ga", 0.3333, 0.1667, 0.3778], ["Ga", 0.5, 0.5, 0.3778], ["Ga", 0.6667, 0.8333, 0.3778], ["Ga", 0.5, 0.0, 0.3778], ["Ga", 0.6667, 0.3333, 0.3778], ["Ga", 0.8333, 0.6667, 0.3778], ["Ga", 0.8333, 0.1667, 0.3778], ["N", 0.1667, 0.6667, 0.3641], ["N", 0.3333, 1.0, 0.3641], ["N", 0.1667, 0.1667, 0.3641], ["N", 0.3333, 0.5, 0.3641], ["N", 0.5, 0.8333, 0.3641], ["N", 0.5, 0.3333, 0.3641], ["N", 0.6667, 0.6667, 0.3641], ["N", 0.8333, 1.0, 0.3641], ["N", 0.6667, 0.1667, 0.3641], ["N", 0.8333, 0.5, 0.3641], ["N", 0.0, 0.8333, 0.3641], ["N", 1.0, 0.3333, 0.3641], ["H", 0.3333, 1.0, 0.3423], ["H", 0.1667, 0.1667, 0.3423], ["H", 0.3333, 0.5, 0.3423], ["H", 0.5, 0.8333, 0.3423], ["H", 0.6667, 0.6667, 0.3423], ["H", 0.6667, 0.1667, 0.3423], ["H", 0.8333, 0.5, 0.3423], ["H", 0.0, 0.8333, 0.3423], ["H", 1.0, 0.3333, 0.3423], ["Ga", 0.0042, 0.4976, 0.0023], ["Ga", 0.1705, 0.8314, 0.0022], ["Ga", 0.0105, 0.9986, 0.0004], ["Ga", 0.1739, 0.33, 0.9982], ["Ga", 0.3366, 0.6611, 0.0026], ["Ga", 0.3423, 0.1651, 0.998], ["Ga", 0.5043, 0.5023, 0.9974], ["Ga", 0.6703, 0.8354, 0.0007], ["Ga", 0.4999, 0.9952, 0.9991], ["Ga", 0.6736, 0.3284, 0.9982], ["Ga", 0.8366, 0.6674, 0.0013], ["Ga", 0.8407, 0.1662, 0.0006], ["N", 0.1692, 0.6647, 0.0154], ["N", 0.3353, 0.9989, 0.0141], ["N", 0.1746, 0.1657, 0.0133], ["N", 0.3379, 0.4934, 0.0139], ["N", 0.503, 0.831, 0.014], ["N", 0.5086, 0.3355, 0.0113], ["N", 0.6694, 0.6673, 0.0136], ["N", 0.8418, 0.9997, 0.0131], ["N", 0.6711, 0.1624, 0.0136], ["N", 0.8355, 0.4988, 0.0131], ["N", 0.0029, 0.8311, 0.0148], ["N", 0.0079, 0.3318, 0.0137], ["Ga", 0.1669, 0.6667, 0.0565], ["Ga", 0.3339, 0.0007, 0.0555], ["Ga", 0.1683, 0.1671, 0.055], ["Ga", 0.3338, 0.498, 0.0553], ["Ga", 0.5005, 0.8338, 0.0556], ["Ga", 0.5012, 0.334, 0.0541], ["Ga", 0.6661, 0.6662, 0.0553], ["Ga", 0.8347, 0.0001, 0.0554], ["Ga", 0.6669, 0.1661, 0.0551], ["Ga", 0.8328, 0.4994, 0.0554], ["Ga", 0.0003, 0.8333, 0.0561], ["Ga", 0.0017, 0.3328, 0.0555], ["N", 0.0, 0.5, 0.0692], ["N", 0.1667, 0.8333, 0.0692], ["N", 0.0, 0.0, 0.0692], ["N", 0.1667, 0.3333, 0.0692], ["N", 0.3333, 0.6667, 0.0692], ["N", 0.3333, 0.1667, 0.0692], ["N", 0.5, 0.5, 0.0692], ["N", 0.6667, 0.8333, 0.0692], ["N", 0.5, 0.0, 0.0692], ["N", 0.6667, 0.3333, 0.0692], ["N", 0.8333, 0.6667, 0.0692], ["N", 0.8333, 0.1667, 0.0692], ["Ga", 0.0, 0.5, 0.1111], ["Ga", 0.1667, 0.8333, 0.1111], ["Ga", 0.0, 0.0, 0.1111], ["Ga", 0.1667, 0.3333, 0.1111], ["Ga", 0.3333, 0.6667, 0.1111], ["Ga", 0.3333, 0.1667, 0.1111], ["Ga", 0.5, 0.5, 0.1111], ["Ga", 0.6667, 0.8333, 0.1111], ["Ga", 0.5, 0.0, 0.1111], ["Ga", 0.6667, 0.3333, 0.1111], ["Ga", 0.8333, 0.6667, 0.1111], ["Ga", 0.8333, 0.1667, 0.1111], ["N", 0.1667, 0.6667, 0.1248], ["N", 0.3333, 1.0, 0.1248], ["N", 0.1667, 0.1667, 0.1248], ["N", 0.3333, 0.5, 0.1248], ["N", 0.5, 0.8333, 0.1248], ["N", 0.5, 0.3333, 0.1248], ["N", 0.6667, 0.6667, 0.1248], ["N", 0.8333, 1.0, 0.1248], ["N", 0.6667, 0.1667, 0.1248], ["N", 0.8333, 0.5, 0.1248], ["N", 0.0, 0.8333, 0.1248], ["N", 1.0, 0.3333, 0.1248], ["Ga", 0.1667, 0.6667, 0.1666], ["Ga", 0.3333, 1.0, 0.1666], ["Ga", 0.1667, 0.1667, 0.1666], ["Ga", 0.3333, 0.5, 0.1666], ["Ga", 0.5, 0.8333, 0.1666], ["Ga", 0.5, 0.3333, 0.1666], ["Ga", 0.6667, 0.6667, 0.1666], ["Ga", 0.8333, 1.0, 0.1666], ["Ga", 0.6667, 0.1667, 0.1666], ["Ga", 0.8333, 0.5, 0.1666], ["Ga", 0.0, 0.8333, 0.1666], ["Ga", 1.0, 0.3333, 0.1666], ["N", 0.0, 0.5, 0.1803], ["N", 0.1667, 0.8333, 0.1803], ["N", 0.0, 0.0, 0.1803], ["N", 0.1667, 0.3333, 0.1803], ["N", 0.3333, 0.6667, 0.1803], ["N", 0.3333, 0.1667, 0.1803], ["N", 0.5, 0.5, 0.1803], ["N", 0.6667, 0.8333, 0.1803], ["N", 0.5, 0.0, 0.1803], ["N", 0.6667, 0.3333, 0.1803], ["N", 0.8333, 0.6667, 0.1803], ["N", 0.8333, 0.1667, 0.1803], ["Ga", 0.0, 0.5, 0.2221], ["Ga", 0.1667, 0.8333, 0.2221], ["Ga", 0.0, 0.0, 0.2221], ["Ga", 0.1667, 0.3333, 0.2221], ["Ga", 0.3333, 0.6667, 0.2221], ["Ga", 0.3333, 0.1667, 0.2221], ["Ga", 0.5, 0.5, 0.2221], ["Ga", 0.6667, 0.8333, 0.2221], ["Ga", 0.5, 0.0, 0.2221], ["Ga", 0.6667, 0.3333, 0.2221], ["Ga", 0.8333, 0.6667, 0.2221], ["Ga", 0.8333, 0.1667, 0.2221], ["N", 0.1667, 0.6667, 0.2358], ["N", 0.3333, 1.0, 0.2358], ["N", 0.1667, 0.1667, 0.2358], ["N", 0.3333, 0.5, 0.2358], ["N", 0.5, 0.8333, 0.2358], ["N", 0.5, 0.3333, 0.2358], ["N", 0.6667, 0.6667, 0.2358], ["N", 0.8333, 1.0, 0.2358], ["N", 0.6667, 0.1667, 0.2358], ["N", 0.8333, 0.5, 0.2358], ["N", 0.0, 0.8333, 0.2358], ["N", 1.0, 0.3333, 0.2358], ["H", 0.3333, 1.0, 0.2576], ["H", 0.1667, 0.1667, 0.2576], ["H", 0.3333, 0.5, 0.2576], ["H", 0.5, 0.8333, 0.2576], ["H", 0.6667, 0.6667, 0.2576], ["H", 0.6667, 0.1667, 0.2576], ["H", 0.8333, 0.5, 0.2576], ["H", 0.0, 0.8333, 0.2576], ["H", 1.0, 0.3333, 0.2576], ["O", 0.2492, 0.2787, 0.8466], ["O", 0.6866, 0.067, 0.9199], ["O", 0.3215, 0.0791, 0.7557], ["Al", 0.0401, 0.5547, 0.709], ["Y", 0.2891, 0.4901, 0.9286], ["Al", 0.3419, 0.223, 0.8243], ["Al", 0.6844, 0.0376, 0.8827], ["O", 0.6389, 0.8546, 0.8767], ["O", 0.3981, 0.5586, 0.7012], ["Y", 0.1685, 0.0367, 0.7156], ["Y", 0.9532, 0.7044, 0.7665], ["Al", 0.2864, 0.4286, 0.8659], ["N", 0.2346, 0.2589, 0.6913], ["Al", 0.2392, 0.7124, 0.7607], ["O", 0.4999, 0.4952, 0.6392], ["O", 0.7729, 0.3805, 0.8557], ["O", 0.6767, 0.5742, 0.8559], ["Al", 0.6462, 0.4989, 0.6527], ["Al", 0.9031, 0.2455, 0.7977], ["N", 0.3133, 0.0033, 0.6902], ["O", 0.3451, 0.8108, 0.8483], ["O", 0.601, 0.9223, 0.8042], ["O", 0.7337, 0.2196, 0.8073], ["N", 0.1846, 0.0665, 0.8102], ["N", 0.0433, 0.3876, 0.8177], ["Al", 0.5846, 0.0653, 0.7959], ["O", 0.5225, 0.5506, 0.9585], ["O", 0.8953, 0.8388, 0.8621], ["O", 0.1914, 0.3052, 0.9587], ["O", 0.7371, 0.7834, 0.7007], ["O", 0.0144, 0.0341, 0.6439], ["O", 0.8812, 0.3853, 0.9099], ["Al", 0.3512, 0.2553, 0.7624], ["O", 0.8122, 0.6531, 0.6426], ["Al", 0.2622, 0.9779, 0.7903], ["Al", 0.1802, 0.1932, 0.6543], ["O", 0.0556, 0.9921, 0.9611], ["O", 0.6992, 0.6658, 0.9092], ["Y", 0.2082, 0.486, 0.6692], ["Y", 0.81, 0.9796, 0.6686], ["N", 0.5456, 0.0817, 0.8753], ["O", 0.6702, 0.3604, 0.6405], ["Al", 0.78, 0.8344, 0.8893], ["Al", 0.401, 0.9963, 0.8493], ["O", 0.4967, 0.2662, 0.8425], ["Al", 0.8641, 0.8904, 0.7302], ["N", 0.1777, 0.242, 0.7631], ["O", 0.838, 0.7032, 0.9613], ["O", 0.186, 0.1381, 0.9082], ["Al", 0.6819, 0.6918, 0.9468], ["Y", 0.4497, 0.8361, 0.6593], ["Al", 0.7836, 0.013, 0.9397], ["O", 0.604, 0.0911, 0.7594], ["O", 0.9912, 0.5034, 0.6398], ["O", 0.8667, 0.1765, 0.9604], ["O", 0.1661, 0.3254, 0.6367], ["Y", 0.5289, 0.1425, 0.9319], ["N", 0.1722, 0.791, 0.7866], ["O", 0.4785, 0.9888, 0.9614], ["O", 0.6399, 0.85, 0.64], ["Y", 0.0368, 0.7038, 0.6595], ["Y", 0.0474, 0.2598, 0.7271], ["O", 0.7127, 0.7764, 0.8144], ["O", 0.283, 0.6109, 0.783], ["Al", 0.7403, 0.2591, 0.751], ["O", 0.2173, 0.6477, 0.9169], ["O", 0.8581, 0.6297, 0.81], ["O", 0.3836, 0.8116, 0.7389], ["Y", 0.2426, 0.415, 0.7991], ["O", 0.8995, 0.2713, 0.7595], ["Al", 0.8024, 0.7145, 0.8344], ["O", 0.9728, 0.8181, 0.7119], ["Y", 0.8219, 0.3338, 0.6696], ["Y", 0.1022, 0.0594, 0.8678], ["Al", 0.8637, 0.3319, 0.9451], ["O", 0.8902, 0.5612, 0.6933], ["O", 0.3185, 0.65, 0.6368], ["O", 0.6811, 0.2802, 0.716], ["O", 0.3079, 0.1612, 0.6372], ["O", 0.179, 0.6677, 0.6858], ["O", 0.1303, 0.7847, 0.9632], ["Al", 0.1944, 0.1534, 0.9444], ["Y", 0.8575, 0.55, 0.8905], ["O", 0.7024, 0.3081, 0.9594], ["Y", 0.6845, 0.4029, 0.8128], ["O", 0.4255, 0.0375, 0.8109], ["O", 0.9048, 0.0768, 0.796], ["O", 0.9404, 0.0498, 0.7109], ["O", 0.0029, 0.4876, 0.962], ["Al", 0.7455, 0.9121, 0.7906], ["O", 0.0128, 0.7587, 0.912], ["O", 0.2491, 0.9818, 0.8651], ["O", 0.7236, 0.8617, 0.7545], ["O", 0.4627, 0.3587, 0.734], ["O", 0.0702, 0.6101, 0.7441], ["O", 0.2897, 0.6232, 0.9655], ["O", 0.1531, 0.3975, 0.8891], ["O", 0.4296, 0.3418, 0.7952], ["Al", 0.8017, 0.6605, 0.7031], ["O", 0.4218, 0.4979, 0.8915], ["O", 0.6051, 0.3723, 0.8987], ["O", 0.82, 0.1635, 0.6441], ["O", 0.3512, 0.1671, 0.9583], ["O", 0.6158, 0.4845, 0.691], ["O", 0.701, 0.3817, 0.766], ["O", 0.7546, 0.6012, 0.7384], ["Al", 0.6472, 0.4185, 0.7311], ["Y", 0.1957, 0.7802, 0.8869], ["Y", 0.5392, 0.7529, 0.7251], ["Al", 0.3298, 0.0275, 0.6524], ["Al", 0.5814, 0.5124, 0.8881], ["Y", 0.9583, 0.343, 0.8656], ["O", 0.3387, 0.5534, 0.8384], ["Al", 0.6053, 0.2659, 0.8695], ["Y", 0.5178, 0.7613, 0.8379], ["O", 0.0417, 0.6084, 0.863], ["O", 0.8511, 0.1238, 0.8676], ["Y", 0.4734, 0.0241, 0.721], ["O", 0.8646, 0.9478, 0.9171], ["O", 0.1972, 0.8706, 0.6357], ["O", 0.9895, 0.9276, 0.761], ["O", 0.5879, 0.9311, 0.6964], ["Al", 0.006, 0.823, 0.9456], ["Al", 0.0652, 0.0786, 0.7843], ["N", 0.0094, 0.3858, 0.6969], ["Al", 0.415, 0.4069, 0.7002], ["Al", 0.1573, 0.6476, 0.9508], ["O", 0.6912, 0.8506, 0.9605], ["O", 0.4764, 0.0207, 0.6377], ["Y", 0.1564, 0.6357, 0.8215]]}, "definitions": "The barrier for holes is the channel's valence edge less the insulator's, and that for electrons is the insulator's conduction edge less the channel's. By our own rule, the glass's valence edge passes over one filled level for every 20 anions, which in oxides usually puts it 0.2 to 0.7 eV under the highest, and with nitrogen can put it further. Its conduction edge passes over up to as many empty levels that are spread over fewer than ten atoms.", "run_times": ["r²SCAN and HSE06 on the channel's crystal (4 atoms): 11 s on 16 vCPUs (Intel Xeon).", "melt, quench and vibrations of the glass with PET-MAD, 6 runs (114 atoms): 3,074 to 3,183 s each on 4 vCPUs (AMD EPYC).", "r²SCAN relaxation of the glass in the DFT code, 6 runs (114 atoms): 112 to 227 s each on 16 vCPUs (AMD EPYC).", "levels of the glass in the DFT code, once with HSE06 and twice with dielectric-dependent PBE0, 6 runs (114 atoms): 201 to 405 s each on 16 vCPUs (AMD EPYC, Intel Xeon).", "melt and quench of the insulator on the channel with PET-MAD, 10 runs (298 atoms): 1,437 to 3,565 s each on 16 vCPUs (AMD EPYC).", "r²SCAN relaxation of the stack in the DFT code, 10 runs (388 atoms): 409 to 1,476 s each on 16 vCPUs (AMD EPYC, Intel Xeon)."]}